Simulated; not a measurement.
{"formula": "Y2CoSe", "space_group": "Cmcm", "property": "electric field gradients and quadrupole couplings", "method": {"name": "r²SCAN", "program": "dft", "known_error": "In our tests on 74 crystals, none a known magnet or with a U, 83 quadrupole couplings lay typically 10% from the measured ones, but small ones can be far off, and in four salts with nearly degenerate d orbitals Fe's Mössbauer splittings were mostly 1.6 to 3 times too large."}, "notes": ["The gradients are for atoms at rest. Vzz is the tensor's principal value of largest size. A coupling is the size of eQVzz/h, for the isotope's tabulated quadrupole moment Q (Stone, IAEA, INDC(NDS)-0833, 2021). A site's number counts its element's sites in the structure's order.", "The gradients are those of the magnetic state, whose order, uneven filling of the orbitals or slight distortion can give a site a gradient or an asymmetry that the structure's symmetry forbids. Where it makes a site's atoms differ, the largest is given. An NQR line leaves out the hyperfine field of that order, which would split it.", "The remaining notes are on the crystal's structure and ground state.", "r²SCAN can give a metal moments that are too large, or that the real one lacks, and can choose the wrong order."], "caution": "Some of these results are doubtful; see the notes after them.", "structure": {"cell": {"a": 4.065, "b": 22.552, "c": 3.981}, "sites": [["Y", "4c", 0, 0.0648, 0.25], ["Y", "4c", 0, 0.321, 0.25], ["Co", "4c", 0, 0.4756, 0.25], ["Se", "4c", 0, 0.1929, 0.25]], "relaxed_in": "r²SCAN", "starting_structure": "a calculated one from the Alexandria database"}, "values": {"sites": {"Y1": {"Vzz_1e21_V_per_m2": -1.99, "asymmetry": 0.33}, "Y2": {"Vzz_1e21_V_per_m2": null}, "Co": {"Vzz_1e21_V_per_m2": 2.75, "asymmetry": 0.67, "Vzz_axis": "along c", "isotope": "59Co", "quadrupole_coupling_size_MHz": 28.0, "highest_NQR_line_MHz": 5.7}, "Se": {"Vzz_1e21_V_per_m2": 1.15, "asymmetry": 0.51}}}, "ground_state": {"method": "r²SCAN", "program": "dft", "energy_above_hull_meV_per_atom": 28, "magnetic_order": "antiferromagnetic"}, "notes_on_the_results": {"notes": ["In 10²¹ V/m², Vzz comes out as −0.13 (asymmetry 0.69) at Y2. That isn't given as a value, since it changes much with the k-points.", "By Löwdin's projections, Co's d orbitals hold 7.84 electrons, and dxy + dx²−y² − (dxz + dyz)/2 − dz² is +0.21, with z along the axis of Vzz. These counts move charge from anions to cations, so they compare only between sites with like neighbours, and to about 0.03 electron. A positive imbalance makes Vzz more positive, but uneven p orbitals, which aren't counted, often outweigh it.", "At Y1 and Se, a coarser mesh of k-points may change the gradient by up to a quarter, or by 0.04 × 10²¹ V/m² where it is small."]}, "run_times": {"this_property": ["r²SCAN single point with electric field gradients, 2 runs (16 atoms, spin-polarised): 1.8 min (240 k-points) and 3.1 min (504 k-points) on 16 vCPUs (AMD EPYC).", "r²SCAN single point (16 atoms, 240 k-points, spin-polarised): 75 s on 16 vCPUs (AMD EPYC).", "Together these used 98 vCPU-minutes."]}}